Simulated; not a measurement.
{"formula": "SrGa2Sn2", "space_group": "I4/mmm", "property": "plasma frequency and Fermi velocity", "method": {"name": "r²SCAN", "program": "The DFT code and BoltzTraP2 26.3.1", "known_error": "In our tests on 28 metals, its plasma frequencies missed the measured ones by 13% in the median and were mostly too high, most of all in the magnets Fe and FeSn, at 1.7 and 2.6 times the measured."}, "notes": ["BoltzTraP2 interpolated the bands from 380 irreducible k-points. The sums over the Fermi surface are at 300 K, without spin–orbit coupling. The plasma frequency is Drude's, unscreened. All electrons are taken to have one mean free path λ, which isn't calculated. Correlations that make electrons heavier are left out.", "The remaining notes are on the crystal's structure and ground state.", "r²SCAN puts grey tin, the reference for Sn, about 0.1 eV per atom too far below white tin, the metal (against the real difference in Mehl et al., arXiv:2010.07168). So a metal's formation energy can be about 0.1 eV too high for each Sn atom, as our fit to measured intermetallics also finds, with a wide scatter. That changes its energy above the hull only where elemental Sn is a competing phase."], "values": {"plasma_frequency_eV": 6.61, "rms_fermi_velocity_1e5_m_per_s": 11.7, "resistivity_times_mean_free_path_1e-16_ohm_m2": 14.2, "lowest_plasma_frequency_eV": 2.52, "highest_plasma_frequency_eV": 7.89, "resistivity_times_mean_free_path_along_best_axis_1e-16_ohm_m2": 10.2, "resistivity_times_mean_free_path_along_worst_axis_1e-16_ohm_m2": 66.2}, "structure": {"cell": {"a": 5.026, "c": 10.267}, "sites": [["Sr", "2a", 0, 0, 0], ["Ga", "4e", 0, 0, 0.3787], ["Sn", "4d", 0, 0.5, 0.25]], "relaxed_in": "r²SCAN", "starting_structure": "a calculated one from the Alexandria database"}, "ground_state": {"method": "r²SCAN", "program": "dft", "energy_above_hull_meV_per_atom": 83, "magnetic_order": "none"}, "notes_on_the_results": {"notes": ["The plasma frequency is 7.89 eV in the ab plane and 2.52 along c, with a root mean square of 6.61. On their own k-mesh, these sums have 0.31 states per eV and atom at the Fermi level.", "The resistivity times λ is 10.2 × 10⁻¹⁶ Ω m² in the ab plane and 66.2 along c, with a harmonic mean of 14.2."]}, "run_times": {"this_property": ["r²SCAN single point with band energies, 4 runs (5 atoms, 400 k-points): from 9 s (bands at 66 k-points) to 24 s (bands at 320 k-points) on 4 vCPUs (AMD EPYC), summing to 70 s.", "r²SCAN single point with band energies (5 atoms, 400 k-points, bands at 380 k-points): 7 s on 16 vCPUs (AMD EPYC).", "BoltzTraP2, band interpolation and Boltzmann transport, 3 runs (5 atoms, 4 bands): from 13 s (66 irreducible k-points) to 15 s (380 irreducible k-points) on 4 vCPUs (AMD EPYC), summing to 41 s.", "Together these used 9.3 vCPU-minutes."]}}